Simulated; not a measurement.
{"formula": "NaGdP4O12", "space_group": "P2_1/c", "property": "Bader charges", "method": {"name": "r²SCAN, with Bader's analysis of the density", "program": "our DFT code", "known_error": "In our tests on over 100 crystals, our DFT code's and VASP's mean charges of an element differed by 0.01 e in the median, and by about 0.3 e at most, in perchlorates, where our DFT code's match a calculation with all the electrons."}, "notes": ["Sites are numbered by element in the order of the structure's list, and are given only where an element's atoms differ by 0.05 e or more.", "A Bader charge is not an oxidation state: in a salt it's usually smaller, and in an alloy it also counts how the atoms share the space.", "Our own script averages the atoms' charges, and gives any maximum of the density on a bond between two like atoms of a non-metal or metalloid to those atoms.", "The remaining notes are on the crystal's structure and ground state.", "The gap in r²SCAN is typically 20 to 30% too narrow, by our tests.", "r²SCAN can choose the wrong magnetic order, or give one to a crystal that really has none."], "caution": "The crystal's structure or ground state is in some doubt; see the notes after the results.", "structure": {"cell": {"a": 7.184, "b": 13.064, "c": 12.1, "beta": 125.83}, "sites": [["Na", "4e", 0.0631, 0.222, 0.0634], ["Gd", "4e", 0.4628, 0.2183, 0.9764], ["P", "4e", 0.0057, 0.602, 0.257], ["P", "4e", 0.1142, 0.615, 0.7361], ["P", "4e", 0.3428, 0.6287, 0.196], ["P", "4e", 0.4293, 0.0905, 0.6993], ["O", "4e", 0.0746, 0.513, 0.7903], ["O", "4e", 0.095, 0.626, 0.1665], ["O", "4e", 0.0954, 0.1475, 0.8979], ["O", "4e", 0.1916, 0.6089, 0.4063], ["O", "4e", 0.203, 0.1663, 0.295], ["O", "4e", 0.2185, 0.6892, 0.8505], ["O", "4e", 0.2969, 0.5805, 0.7083], ["O", "4e", 0.3261, 0.7116, 0.106], ["O", "4e", 0.3437, 0.1623, 0.5831], ["O", "4e", 0.3506, 0.5219, 0.1343], ["O", "4e", 0.3609, 0.1103, 0.7922], ["O", "4e", 0.4757, 0.1328, 0.1547]], "relaxed_in": "r²SCAN", "starting_structure": "a calculated one from the Materials Project"}, "values": {"mean_charges_e": {"Na": 0.91, "Gd": 2.36, "P": 3.88, "O": -1.57}, "charges_of_unlike_sites_e": {"O1": -1.61, "O2": -1.61, "O3": -1.54, "O4": -1.54, "O5": -1.55, "O6": -1.55, "O7": -1.61, "O8": -1.55, "O9": -1.55, "O10": -1.6, "O11": -1.54, "O12": -1.54}, "mean_basin_volumes_Å3": {"Na": 9.0, "Gd": 14.2, "P": 2.8, "O": 15.9}}, "ground_state": {"method": "r²SCAN", "program": "our DFT code", "energy_above_hull_meV_per_atom": 0, "magnetic_order": "ferromagnetic", "kind_of_order_is_decided_in_this_method": false}, "notes_on_the_results": {"notes": ["The basins leave out 2% of the cell, where the density is under 0.001 electrons per bohr³.", "The remaining notes are on the crystal's structure and ground state.", "The magnetic order is undecided, since the lowest states are too close to rank with confidence."]}, "run_times": {"this_property": ["Our DFT code, r²SCAN single point with Bader charges (72 atoms, 54 k-points, spin-polarised): 4.5 min on 16 vCPUs (AMD EPYC)."]}}